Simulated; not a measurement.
{"formula": "Ca2YPaN4", "space_group": "P2/m", "property": "orbital make-up of the electronic states", "method": {"name": "r²SCAN, with Löwdin's projections of the states", "program": "our DFT code", "known_error": "In our tests on 61 crystals, our DFT code and VASP agreed within 0.05 eV on a centre and 1 point on a share nine times in ten, but another choice of orbitals often changes a share by 10 to 60% of itself, and typically moves a centre by 0.1 eV, or by 0.3 for an early metal's d and 0.7 for a metal's p."}, "notes": ["Our DFT code projects the states on free atoms' orbitals, made orthogonal by Löwdin's method, and our own script averages over energy, so counts and shares are approximate.", "A shell's centre is the mean energy of the middle 80% of its filled states, over all its element's atoms, and its marks are the means around their 10% and 90% points. Its count includes its share of the bonds, so a formally empty shell has one too.", "What a shell has below the lowest energy that is counted, as in the 2s bands of N, O and F, is left out, so its count can be short.", "Energies are from the valence-band top, and states are counted down to −12 eV. A shell may have gaps between its marks, so its centre is a mean and needn't be a level. Weight in a distant band can pull a mark far out, and the centre too.", "In reality the 5f states of Pa are much changed by spin–orbit coupling and by correlation, which are left out, so their figures are only a rough guide.", "The shares of the highest filled and the lowest empty state are means over any states that are degenerate with them. Those within 0.3 eV can differ, since a flatter band nearby can outweigh that state.", "The rest of the states lies in shells that aren't named, such as most elements' outer s, or in no orbital, as between the atoms. Most metals' empty p shells aren't projected on, so their neighbours' counts and shares take in part of that weight.", "The empty d shell of Ca is projected on for the shares, and not for the counts.", "The d shells of Ca, Y and Pa are wide enough to take in part of the neighbours' states, so their weight in the filled states can be too high.", "The remaining notes are on the crystal's structure and ground state.", "Few compounds of Pa have been made, so a missing competing phase is likelier than usual.", "The gap in r²SCAN is typically 20 to 30% too narrow, by our tests.", "With spin–orbit coupling a gap in r²SCAN is usually too narrow, so it needn't be nearer the real one than the gap without."], "structure": {"cell": {"a": 6.028, "b": 3.54, "c": 6.029, "beta": 109.02}, "sites": [["Ca", "1a", 0, 0, 0], ["Ca", "1e", 0.5, 0.5, 0], ["Y", "1f", 0, 0.5, 0.5], ["Pa", "1g", 0.5, 0, 0.5], ["N", "2m", 0.2573, 0, 0.7187], ["N", "2n", 0.2694, 0.5, 0.2797]], "relaxed_in": "r²SCAN", "starting_structure": "a calculated one from the Alexandria database"}, "values": {"filled_shells": {"Y 4d": {"electrons_per_atom": 1.5, "centre_eV": -1.83, "lower_mark_eV": -6.7, "upper_mark_eV": -0.6}, "Pa 6d": {"electrons_per_atom": 2.0, "centre_eV": -2.33, "lower_mark_eV": -3.8, "upper_mark_eV": -1.2}, "Pa 5f": {"electrons_per_atom": 1.6, "centre_eV": -1.2, "lower_mark_eV": -4.5, "upper_mark_eV": -0.3}, "N 2p": {"electrons_per_atom": 4.2, "centre_eV": -1.49, "lower_mark_eV": -2.8, "upper_mark_eV": -0.4}}, "shares_within_0.3_eV_of_the_valence_band_top_percent": {"N 2p": 71, "Pa 5f": 12, "Ca 3d": 6, "Y 4d": 4, "Pa 6d": 1, "the rest": 7}, "shares_within_0.3_eV_of_the_conduction_band_bottom_percent": {"Ca 3d": 45, "Y 4d": 20, "Pa 6d": 20, "Pa 5f": 7, "N 2p": 5, "the rest": 3}, "shares_of_the_highest_filled_state_percent": {"N 2p": 90, "Ca 3d": 6, "Pa 6d": 1, "the rest": 3}, "shares_of_the_lowest_empty_state_percent": {"Ca 3d": 48, "Pa 6d": 26, "Y 4d": 20, "N 2p": 3, "the rest": 2}}, "ground_state": {"method": "r²SCAN", "program": "our DFT code", "energy_above_hull_meV_per_atom": 11, "magnetic_order": "none"}, "run_times": {"this_property": ["Our DFT code, r²SCAN single point with density of states, 2 runs (8 atoms, 175 k-points, 1,600-point k-mesh for the density of states): 18 to 19 s each on 16 vCPUs (Intel Xeon).", "Of these, the runs added for the analysis of the shells (methods run: r²SCAN) used 4.8 vCPU-minutes.", "Of these, the runs added for the analysis of the band edges (methods run: r²SCAN) used 5.1 vCPU-minutes.", "A calculation may also rest on runs that weren't added for it."]}}